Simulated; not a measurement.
{"material": "amorphous SiO₂/largely crystalline HfO₂ with an oxide layer of Nb, at 3.6×10¹⁴ cations/cm²", "family": "thinner and thicker dipole layers between amorphous silica and largely crystalline hafnia", "design": {"dopant": "Nb", "codopant": null, "share": 50, "cations": 4}, "added_cations_1e14_per_cm2": {"Nb": 3.63}, "method": "Learned potentials made this structure. NEP89 quenched the two films, and PET-MAD relaxed them, and then, with every mass set to 25 u, melted the middle of the stack at 5000 K, held it at 3200 K for 4.5 ps, cooled it to 1400 K in 9 ps and then to 100 K, and relaxed it. r²SCAN at 500 eV (PAW, Γ point, dipole correction) then relaxed it for up to 12 steps, towards 0.12 eV/Å. Atoms tagged 0 stayed where the potentials put them, and those tagged 2 moved as one body. The undoped stacks' and crystalline oxides' values were calculated beforehand in the DFT code, with the same PAW files. A threshold shift is the vacuum step of a blank, which is the same stack with a layer of HfO₂, less this stack's. The blank's layer has as many cations as this one. What HSE06 adds to the blank is taken from a blank with eight. No cell was tested for whether bonds still join the silica to the hafnia.", "check_against_measurements": "At this dose the method failed its check. With La, Al and Y, mean shifts from the blank were 0.165 V off, where predicting no shift gives 0.166, though the three came out in the measured order. From the stack with no layer, which wasn't the check's zero, they were 0.05 V off. The measured values were interpolated or scaled from other doses, and the other elements and quantities are unchecked at this one. No measured shift was compared for Nb.", "limits": "There is no silicon channel, gate metal or fixed charge, and the layer was put at the interface by hand. The potentials have no explicit long-range electrostatics. PET-MAD's energies favour large dipoles more than r²SCAN's do, so it probably exaggerates differences between layers. The slab's free faces can set its gap. The melt's height is fixed by an assumed volume for each oxide, which the added thickness mostly repeats.", "note": "This is one small glass. Its step scatters from glass to glass by 0.6 to 1.2 V, depending on the layer, so only the mean of many is a prediction. A state's shares are as the DFT code divides it among the atoms, and another division would give other shares.", "zero_of_the_shifts": "The blank only adds HfO₂ to HfO₂, which should shift nothing, yet its vacuum step lies 0.21 ± 0.05 V from that of the stack with no layer, for an unknown cause. So the zero of these shifts is unsure by about that much, and those from the blank were mostly more negative than the measured ones.", "threshold_shift_of_all_cells_V": {"mean": -0.245, "standard_error": 0.067, "cells": 128, "mean_from_the_stack_with_no_layer": -0.032}, "r2SCAN": {"vacuum_step_hafnia_less_silica_eV": -1.079, "slab_gap_eV": 3.582, "highest_filled_state_shares": {"O": 0.95, "Si": 0.0, "Hf": 0.05, "Nb": 0.0}, "lowest_empty_state_shares": {"O": 0.32, "Si": 0.0, "Hf": 0.05, "Nb": 0.63}, "threshold_shift_V": -0.815, "largest_force_left_eV_per_angstrom": 0.068, "dopants": {"Nb": {"effective_coordination_number": 4.55, "oxygen_bond_angstrom": 1.912, "share_of_its_oxygens_on_Si": 0.11, "share_of_its_oxygens_on_Hf": 0.89}}, "Si_O_Si_bridges": 47, "oxygens_on_one_Si": 2, "O_O_bonds": 0}, "structure_from_the_learned_potentials": {"cell_angstrom": [10.5, 10.5, 28.0], "elements": "O O O Si O Si O Si O O O Si Si O Si O Si O O Si O O O Si Si O O O Si Si O Si O Si O Si O Si O Si O O Si O Si O O O O Si O O O O O O O O O O Si O Si O Si O O O O O Si O O O O O Hf O Hf Hf Hf Hf O O O O Hf O O Hf O O Hf O O Hf O O Hf O O O Hf O O O O Hf O Hf Hf O O O Hf O Hf O Hf O Hf O O Hf O O O O O O O O O O Hf Hf O Hf O Hf O O Hf O O O Nb O O Nb Nb O O O O Nb O O", "tags": "00010110010111000001011011011100011010101001101101001010110000110101000111112111221121212222221222112111212122122211121211122221211211212212211211111111111111", "positions_angstrom": [[5.747, 2.725, 7.541], [1.735, 3.892, 5.572], [0.318, 4.396, 7.718], [6.381, 2.974, 8.973], [6.294, 5.914, 7.401], [4.975, 3.622, 11.375], [1.74, 5.43, 15.425], [0.259, 4.372, 6.091], [9.318, 0.576, 5.31], [7.914, 5.505, 12.1], [5.131, 6.697, 5.305], [9.697, 8.707, 11.068], [0.582, 4.953, 9.264], [1.005, 1.654, 11.61], [8.843, 1.992, 5.97], [10.344, 5.91, 5.688], [7.461, 5.685, 8.503], [9.013, 8.357, 5.95], [1.593, 8.544, 7.674], [6.663, 9.013, 10.953], [6.5, 4.325, 5.35], [5.629, 9.01, 9.71], [10.058, 9.99, 12.002], [5.953, 2.95, 5.952], [1.583, 7.927, 9.161], [6.318, 7.716, 11.903], [3.918, 0.04, 8.537], [9.776, 5.332, 10.203], [9.479, 5.787, 11.767], [4.24, 8.956, 8.895], [9.634, 3.344, 5.481], [9.035, 6.769, 6.152], [1.346, 0.962, 8.343], [1.861, 3.067, 11.581], [6.038, 2.576, 12.06], [6.416, 5.857, 5.771], [0.334, 8.568, 9.936], [2.049, 9.017, 6.192], [6.952, 1.696, 9.792], [10.226, 0.905, 8.374], [6.922, 6.355, 9.864], [4.352, 7.884, 7.644], [3.193, 3.701, 6.3], [1.471, 6.307, 9.132], [6.579, 6.165, 11.449], [0.735, 9.336, 5.334], [3.008, 8.384, 9.815], [5.336, 5.162, 11.829], [9.304, 1.963, 7.539], [7.064, 1.479, 11.413], [8.743, 6.346, 7.725], [9.842, 10.011, 7.647], [9.471, 4.253, 15.328], [4.4, 3.028, 5.387], [8.208, 8.906, 10.442], [3.531, 5.275, 6.781], [5.166, 3.633, 9.784], [3.477, 3.055, 11.531], [7.236, 1.981, 5.635], [2.794, 10.474, 6.299], [9.833, 9.723, 6.047], [7.792, 6.409, 5.197], [10.001, 1.015, 11.453], [8.599, 1.719, 11.947], [3.943, 6.858, 6.407], [9.738, 0.959, 9.871], [7.516, 4.09, 8.82], [9.735, 7.373, 11.952], [2.828, 7.73, 5.594], [3.059, 2.506, 7.422], [2.815, 0.906, 7.652], [6.563, 10.45, 11.758], [1.738, 3.339, 13.192], [1.665, 2.868, 15.729], [0.45, 10.447, 17.601], [7.548, 0.188, 17.057], [0.417, 5.702, 22.373], [1.354, 3.897, 10.273], [8.93, 4.129, 17.312], [0.224, 1.598, 18.662], [2.168, 8.366, 21.268], [7.416, 5.703, 22.373], [9.616, 2.057, 16.841], [0.411, 4.652, 17.573], [7.418, 6.955, 20.789], [4.84, 0.749, 16.623], [9.166, 8.366, 21.271], [5.694, 2.913, 19.191], [7.415, 4.231, 20.985], [5.664, 3.115, 21.275], [0.416, 9.481, 20.985], [9.165, 4.555, 22.8], [7.418, 0.45, 22.379], [7.414, 1.704, 20.797], [5.719, 0.304, 18.899], [0.416, 0.45, 22.379], [5.671, 9.803, 22.8], [2.166, 4.553, 22.803], [2.406, 4.279, 17.189], [2.793, 0.087, 18.445], [7.419, 9.484, 20.982], [5.677, 8.106, 19.091], [7.416, 6.786, 18.687], [9.061, 0.324, 19.079], [5.661, 1.747, 22.751], [7.191, 5.384, 17.086], [2.165, 6.995, 22.741], [0.444, 6.51, 18.69], [5.666, 6.998, 22.743], [3.915, 5.702, 22.371], [1.916, 1.349, 14.479], [3.913, 4.229, 20.983], [9.164, 9.802, 22.803], [9.168, 1.745, 22.751], [2.038, 9.218, 17.221], [7.172, 1.379, 14.555], [5.785, 9.38, 17.354], [2.164, 1.743, 22.754], [9.195, 9.348, 17.59], [5.664, 4.557, 22.797], [4.017, 1.531, 18.622], [4.198, 5.494, 17.05], [7.45, 8.164, 17.218], [2.164, 3.112, 21.278], [0.416, 6.954, 20.788], [3.917, 6.955, 20.788], [2.169, 9.8, 22.798], [2.328, 5.58, 18.771], [9.169, 6.996, 22.745], [9.15, 8.057, 19.179], [2.164, 8.03, 19.113], [0.416, 1.702, 20.796], [2.067, 2.705, 18.881], [3.958, 8.342, 17.164], [9.164, 3.115, 21.277], [3.923, 6.899, 18.648], [3.913, 1.704, 20.796], [5.669, 8.366, 21.269], [9.055, 5.602, 18.78], [3.918, 0.45, 22.378], [3.921, 9.482, 20.984], [9.127, 2.912, 19.121], [7.407, 1.48, 18.669], [0.416, 4.23, 20.986], [3.887, 1.185, 13.903], [4.104, 3.075, 17.244], [0.625, 4.348, 14.513], [10.354, 1.492, 14.158], [2.08, 10.209, 15.459], [8.931, 1.058, 15.317], [5.664, 4.287, 17.701], [0.365, 7.877, 17.202], [9.332, 9.825, 15.489], [7.134, 2.951, 17.207], [5.708, 9.378, 15.12], [5.409, 0.622, 14.868], [5.664, 5.554, 19.105], [10.433, 5.096, 12.852]]}, "structure_after_r2SCAN": {"cell_angstrom": [10.5, 10.5, 28.0], "elements": "O O O Si O Si O Si O O O Si Si O Si O Si O O Si O O O Si Si O O O Si Si O Si O Si O Si O Si O Si O O Si O Si O O O O Si O O O O O O O O O O Si O Si O Si O O O O O Si O O O O O Hf O Hf Hf Hf Hf O O O O Hf O O Hf O O Hf O O Hf O O Hf O O O Hf O O O O Hf O Hf Hf O O O Hf O Hf O Hf O Hf O O Hf O O O O O O O O O O Hf Hf O Hf O Hf O O Hf O O O Nb O O Nb Nb O O O O Nb O O", "tags": "00010110010111000001011011011100011010101001101101001010110000110101000111112111221121212222221222112111212122122211121211122221211211212212211211111111111111", "positions_angstrom": [[5.747, 2.725, 7.541], [1.735, 3.892, 5.572], [0.318, 4.396, 7.718], [6.349, 3.004, 8.976], [6.294, 5.914, 7.401], [4.866, 3.681, 11.336], [1.309, 5.655, 15.368], [0.259, 4.372, 6.091], [9.318, 0.576, 5.31], [7.79, 5.54, 12.048], [5.131, 6.697, 5.305], [9.662, 8.769, 11.066], [0.507, 4.991, 9.262], [0.872, 1.786, 11.824], [8.843, 1.992, 5.97], [10.344, 5.91, 5.688], [7.461, 5.685, 8.503], [9.013, 8.357, 5.95], [1.593, 8.544, 7.674], [6.626, 9.061, 10.933], [6.5, 4.325, 5.35], [5.626, 9.029, 9.67], [10.014, 10.053, 12.009], [5.953, 2.95, 5.952], [1.56, 7.953, 9.174], [6.258, 7.766, 11.867], [3.918, 0.04, 8.537], [9.663, 5.407, 10.132], [9.341, 5.842, 11.698], [4.227, 8.957, 8.888], [9.634, 3.344, 5.481], [9.035, 6.769, 6.152], [1.346, 0.962, 8.343], [1.748, 3.216, 11.674], [5.913, 2.609, 12.012], [6.416, 5.857, 5.771], [0.324, 8.63, 9.952], [2.049, 9.017, 6.192], [6.901, 1.717, 9.784], [10.226, 0.905, 8.374], [6.868, 6.388, 9.825], [4.352, 7.884, 7.644], [3.193, 3.701, 6.3], [1.41, 6.338, 9.145], [6.472, 6.216, 11.401], [0.735, 9.336, 5.334], [2.999, 8.382, 9.811], [5.222, 5.225, 11.772], [9.304, 1.963, 7.539], [6.961, 1.511, 11.404], [8.743, 6.346, 7.725], [9.842, 10.011, 7.647], [9.067, 4.711, 15.337], [4.4, 3.028, 5.387], [8.178, 8.989, 10.431], [3.531, 5.275, 6.781], [5.115, 3.67, 9.75], [3.358, 3.159, 11.498], [7.236, 1.981, 5.635], [2.794, 10.474, 6.299], [9.833, 9.723, 6.047], [7.792, 6.409, 5.197], [9.925, 1.083, 11.472], [8.497, 1.738, 11.94], [3.943, 6.858, 6.407], [9.778, 1.039, 9.881], [7.516, 4.09, 8.82], [9.644, 7.415, 11.92], [2.828, 7.73, 5.594], [3.059, 2.506, 7.422], [2.815, 0.906, 7.652], [6.476, 10.486, 11.736], [1.665, 3.618, 13.242], [1.385, 3.172, 15.844], [0.086, 10.971, 17.708], [7.176, 0.774, 17.042], [-0.02, 6.247, 22.406], [1.212, 3.934, 10.307], [8.515, 4.692, 17.334], [-0.196, 2.157, 18.704], [1.732, 8.911, 21.301], [6.979, 6.247, 22.406], [9.224, 2.616, 16.92], [-0.003, 5.164, 17.618], [6.981, 7.5, 20.822], [4.497, 1.325, 16.628], [8.73, 8.91, 21.304], [5.292, 3.469, 19.219], [6.978, 4.776, 21.018], [5.227, 3.66, 21.308], [-0.021, 10.026, 21.018], [8.728, 5.099, 22.833], [6.981, 0.995, 22.412], [6.978, 2.249, 20.83], [5.325, 0.857, 18.92], [-0.02, 0.994, 22.412], [5.234, 10.348, 22.833], [1.73, 5.097, 22.836], [1.99, 4.792, 17.174], [2.499, 0.585, 18.368], [6.982, 10.028, 21.015], [5.244, 8.647, 19.125], [6.997, 7.342, 18.719], [8.638, 0.872, 19.104], [5.225, 2.292, 22.784], [6.771, 5.952, 17.126], [1.728, 7.54, 22.774], [0.028, 7.038, 18.728], [5.23, 7.542, 22.776], [3.478, 6.247, 22.404], [1.633, 1.727, 14.51], [3.476, 4.774, 21.016], [8.728, 10.346, 22.836], [8.731, 2.29, 22.784], [1.617, 9.706, 17.247], [6.86, 1.888, 14.512], [5.337, 9.916, 17.397], [1.727, 2.287, 22.787], [8.79, 9.907, 17.628], [5.227, 5.102, 22.83], [3.602, 2.08, 18.669], [3.788, 6.031, 17.073], [7.029, 8.748, 17.275], [1.728, 3.657, 21.311], [-0.021, 7.499, 20.821], [3.48, 7.5, 20.821], [1.732, 10.345, 22.831], [1.91, 6.106, 18.77], [8.732, 7.54, 22.778], [8.723, 8.614, 19.211], [1.731, 8.56, 19.138], [-0.021, 2.247, 20.829], [1.652, 3.207, 18.938], [3.551, 8.843, 17.185], [8.728, 3.659, 21.31], [3.498, 7.419, 18.677], [3.477, 2.248, 20.829], [5.232, 8.911, 21.302], [8.638, 6.158, 18.806], [3.482, 0.994, 22.411], [3.484, 10.027, 21.018], [8.684, 3.47, 19.155], [6.994, 2.037, 18.689], [-0.02, 4.774, 21.019], [3.581, 1.566, 13.92], [3.707, 3.617, 17.293], [0.218, 4.466, 14.527], [10.041, 2.261, 14.287], [1.657, 10.558, 15.433], [8.556, 1.654, 15.378], [5.248, 4.836, 17.738], [-0.072, 8.391, 17.232], [9.028, 10.449, 15.506], [6.718, 3.507, 17.216], [5.373, 9.873, 15.19], [5.107, 1.116, 14.912], [5.236, 6.098, 19.149], [10.231, 5.068, 12.76]]}, "run_times": ["melt and quench of 2 cells with the learned potential PET-MAD, 64 runs (158 atoms): 1,985 to 5,702 s each on 4 vCPUs (AMD EPYC, Intel Xeon).", "r²SCAN relaxation, 128 runs (158 atoms): 85 to 743 s each on 16 vCPUs (AMD EPYC, Intel Xeon).", "HSE06 single point, 4 runs (158 atoms): 402 to 542 s each on 16 vCPUs (AMD EPYC)."]}